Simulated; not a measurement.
{"formula": "Mg2CoRuP2", "space_group": "Ibam", "property": "Mössbauer parameters", "of": {"nucleus": "99Ru"}, "method": {"name": "r²SCAN", "program": "dft", "known_error": "In our tests its isomer shifts missed 11 measured ones by 0.06 mm/s on average, of a range of 1.9."}, "notes": ["The parameters are for atoms at rest. Velocities are for the γ ray of 89.4 keV. The coupling is eQVzz, for the excited level's tabulated quadrupole moment Q of +231 mb (Stone, IAEA, INDC(NDS)-0833, 2021).", "The hyperfine field rests on the calculated magnetic order, leaves out its orbital and dipolar parts, which can be as large, and isn't given as a value. In our tests on two oxides, with parallel spins, it was 0.9 and 2.9 times the measured one.", "The isomer shift is against Ru metal, from the density at the nucleus by a straight line that is fitted to the measured shifts of 11 sites. Four of those are complex ions, which we calculated in salts of our own choice. We haven't compared this nucleus's calculated couplings with measured ones.", "The gradients are those of the magnetic state, whose order, uneven filling of the orbitals or slight distortion can give a site a gradient or an asymmetry that the structure's symmetry forbids.", "The remaining notes are on the crystal's structure and ground state.", "r²SCAN puts the magnetic metals Cr, Fe and Co too low in energy beside many of their compounds, so one that has been made can seem unstable, most of all where that element is among its competing phases.", "r²SCAN can give a metal moments that are too large, or that the real one lacks, and can choose the wrong order."], "caution": "The crystal's structure or ground state is in some doubt; see the notes after the results.", "structure": {"cell": {"a": 5.448, "b": 11.648, "c": 5.57}, "sites": [["Mg", "8j", 0.2427, 0.1661, 0], ["Co", "4a", 0, 0, 0.25], ["Ru", "4b", 0.5, 0, 0.25], ["P", "8j", 0.2373, 0.891, 0]], "relaxed_in": "r²SCAN", "starting_structure": "a calculated one from the Alexandria database"}, "values": {"sites": {"Ru": {"isomer_shift_mm_per_s": -0.41, "quadrupole_coupling_mm_per_s": -0.28, "Vzz_1e21_V_per_m2": -3.58, "asymmetry": 0.69, "Vzz_axis": "along c", "contact_hyperfine_field_T": null}}}, "ground_state": {"method": "r²SCAN", "program": "dft", "energy_above_hull_meV_per_atom": 81, "magnetic_order": "antiferromagnetic", "kind_of_order_is_decided_in_this_method": false}, "notes_on_the_results": {"notes": ["At Ru the calculation gives a contact hyperfine field of size 1.0 T.", "By Löwdin's projections, Ru's d orbitals hold 7.73 electrons, and dxy + dx²−y² − (dxz + dyz)/2 − dz² is +0.10, with z along the axis of Vzz. These counts move charge from anions to cations, so they compare only between sites with like neighbours, and to about 0.03 electron. A positive imbalance makes Vzz more positive, but uneven p orbitals, which aren't counted, often outweigh it.", "The remaining notes are on the crystal's structure and ground state.", "The magnetic order is undecided, since the lowest states are too close to rank with confidence."]}, "run_times": {"this_property": ["r²SCAN single point with electric field gradients, 2 runs (24 atoms, spin-polarised): 59 s (252 k-points) and 2.7 min (512 k-points) on 16 vCPUs.", "r²SCAN single point (24 atoms, 294 k-points, spin-polarised): 2.4 min on 16 vCPUs (Intel Xeon).", "Together these used 98 vCPU-minutes."]}}